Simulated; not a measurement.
{"material": "amorphous Zr₀.₆Tm₀.₄O₁.₈ on InP", "family": "amorphous insulators on silicon, germanium and other cubic channels", "design": {"channel": "InP", "host": "Zr", "guest": "Tm", "share": 0.4, "nitrogen": 0}, "what": "one periodic stack of amorphous Zr₀.₆Tm₀.₄O₁.₈ and InP(001), with two interfaces", "formula": "In48Tm20Zr30O102P40", "method": "A stack is periodic, with two abrupt interfaces on InP(001), and has no native oxide, interlayer, hydrogen or fixed charge. Both of the channel's faces end in In. The insulator has just enough extra anions to take the electrons of the faces' cut bonds. The insulator was melted and quenched between the faces by the learned potential PET-MAD, with every mass set to 25 u, under restraints that keep the channel whole, its back bonds free of anions, the anions apart and the film unpolarised. Then r²SCAN relaxed it for up to about eight steps at one k-point, with the channel's inner planes held, and lined up the two sides by the potentials at their atoms. The insulator's edges are medians over 6 cells of the glass alone, which PET-MAD quenched and r²SCAN relaxed. They are from PBE0 with 1/ε∞ of exact exchange, in one snapshot of PET-MAD's zero-point and 300 K vibrations. The channel's edges are HSE06's at r²SCAN's lattice, with the valence edge raised as spin–orbit coupling raises r²SCAN's. The code is our DFT code, but for the channel's lattice and spin–orbit shift and the glass's ε∞, which are VASP's.", "check_against_measurements": {"summary": "This method failed its check, against internal photoemission from one group on 12 channels and photoemission from seven groups on silicon. Between channels, a change in the insulator's conduction edge over the channel's valence edge was 0.68 eV off (root mean square), where 0.5 was allowed and predicting no change gives 0.70. A change of insulator was 0.69 eV off for electrons, against 0.64, and 0.87 for holes, against 0.92. Without silica, both were about twice as far off as predicting no change. Against internal photoemission, the conduction edges of insulators other than silica lay 0.5 eV too low on silicon, on average, and 0.5 eV too high on germanium. Barriers for holes were 0.7 eV too high on average, and Al₂O₃'s and HfO₂'s on silicon 0.9 to 2.3 eV too high. Nine of the alloy channels weren't compared, SiGe among them. The channel's gap, which the barrier for electrons subtracts, is unchecked, as are the density, the permittivity and the bonds.", "properties": {}}, "known_limit": "Where our DFT code holds a lanthanide's 4f shell in the core, it uses pslibrary's PAW files with an added f projector. That projector was set by agreement with VASP, so a repeat in VASP isn't wholly independent.", "caveats": ["The potential feels no long-range field, and it sets where the ions near the interface end up, and so the interface's dipole. Melting eight pairs again in r²SCAN moved their mean barriers by up to 0.7 eV, and the standard errors leave that out.", "A stack has a gap if r²SCAN gives it over 0.3 eV at its one k-point. The others are averaged in, and the mean is unsound if they are the majority.", "The learned potential treated Tm as Lu. DFT has Tm with its 4f shell in the core, so the edges leave out any 4f levels.", "By our own rule, a cell is partly crystallised if its cations' strongest Bragg peak is over half a perfect crystal's. Glassy ones have 0.15 to 0.4 of it, and some lie between.", "The hybrid's gaps of these glasses can miss those of real films by about 2 eV either way. Silica's is 9.9 eV against a measured 8.9 (Afanas'ev and Stesmans, 2000)."], "this_stack": {"electron_barrier_ev": 2.342, "hole_barrier_ev": 2.266, "r2scan_gap_at_one_k_point_ev": 1.39}, "mean_of_all_stacks": {"electron_barrier_ev": 2.304, "hole_barrier_ev": 2.303, "percent_with_a_gap": 100.0}, "partly_crystallised": false, "strongest_bragg_peak_of_the_cations": 0.316, "mean_atom_of_the_channel_faces": {"bonds_to_insulator_anions": 2.5, "bonds_to_insulator_cations": 0.25, "bonds_along_the_face": 0.0, "share_with_under_four_bonds": 0.0}, "largest_force_left_ev_angstrom": 0.174, "quench_ps": 13.8, "structure_from_learned_potential": {"lattice_angstrom": [[11.81, 0.0, 0.0], [0.0, 11.81, 0.0], [0.0, 0.0, 31.388]], "sites_fractional": [["In", 0.0316, 0.0229, 0.4779], ["In", 0.243, 0.2579, 0.4753], ["In", 0.9818, 0.483, 0.4745], ["In", 0.2273, 0.7224, 0.4778], ["In", 0.5267, 0.0298, 0.4772], ["In", 0.7463, 0.258, 0.4879], ["In", 0.5254, 0.5235, 0.463], ["In", 0.7573, 0.7607, 0.4547], ["P", 0.124, 0.378, 0.4252], ["P", 0.377, 0.1299, 0.4271], ["P", 0.1278, 0.873, 0.427], ["P", 0.3704, 0.6298, 0.426], ["P", 0.6351, 0.3713, 0.4244], ["P", 0.8778, 0.1335, 0.435], ["P", 0.6187, 0.8917, 0.4213], ["P", 0.8828, 0.6179, 0.4197], ["In", 0.9985, 0.249, 0.3786], ["In", 0.2537, 0.0012, 0.379], ["In", 0.0058, 0.7543, 0.3765], ["In", 0.2498, 0.4996, 0.3766], ["In", 0.5002, 0.2509, 0.3781], ["In", 0.7582, 0.0101, 0.378], ["In", 0.4989, 0.755, 0.3763], ["In", 0.7499, 0.4982, 0.3753], ["P", 0.125, 0.125, 0.3292], ["P", 0.375, 0.375, 0.3292], ["P", 0.125, 0.625, 0.3292], ["P", 0.375, 0.875, 0.3292], ["P", 0.625, 0.125, 0.3292], ["P", 0.875, 0.375, 0.3292], ["P", 0.625, 0.625, 0.3292], ["P", 0.875, 0.875, 0.3292], ["In", 0.0, 0.0, 0.2822], ["In", 0.25, 0.25, 0.2822], ["In", 0.0, 0.5, 0.2822], ["In", 0.25, 0.75, 0.2822], ["In", 0.5, 0.0, 0.2822], ["In", 0.75, 0.25, 0.2822], ["In", 0.5, 0.5, 0.2822], ["In", 0.75, 0.75, 0.2822], ["P", 0.125, 0.375, 0.2352], ["P", 0.375, 0.125, 0.2352], ["P", 0.125, 0.875, 0.2352], ["P", 0.375, 0.625, 0.2352], ["P", 0.625, 0.375, 0.2352], ["P", 0.875, 0.125, 0.2352], ["P", 0.625, 0.875, 0.2352], ["P", 0.875, 0.625, 0.2352], ["In", 0.0, 0.25, 0.1881], ["In", 0.25, 0.0, 0.1881], ["In", 0.0, 0.75, 0.1881], ["In", 0.25, 0.5, 0.1881], ["In", 0.5, 0.25, 0.1881], ["In", 0.75, 0.0, 0.1881], ["In", 0.5, 0.75, 0.1881], ["In", 0.75, 0.5, 0.1881], ["P", 0.125, 0.125, 0.1411], ["P", 0.375, 0.375, 0.1411], ["P", 0.125, 0.625, 0.1411], ["P", 0.375, 0.875, 0.1411], ["P", 0.625, 0.125, 0.1411], ["P", 0.875, 0.375, 0.1411], ["P", 0.625, 0.625, 0.1411], ["P", 0.875, 0.875, 0.1411], ["In", 0.004, 0.9972, 0.0945], ["In", 0.2539, 0.2489, 0.091], ["In", 0.0062, 0.4958, 0.0961], ["In", 0.2479, 0.7536, 0.0913], ["In", 0.4975, 0.007, 0.0927], ["In", 0.7443, 0.2514, 0.0946], ["In", 0.4909, 0.5085, 0.0946], ["In", 0.747, 0.7517, 0.0945], ["P", 0.1316, 0.3841, 0.0428], ["P", 0.3912, 0.1443, 0.0377], ["P", 0.1256, 0.8838, 0.0423], ["P", 0.3751, 0.63, 0.0435], ["P", 0.6173, 0.3832, 0.0502], ["P", 0.8708, 0.1209, 0.0509], ["P", 0.6158, 0.8733, 0.0475], ["P", 0.885, 0.6263, 0.0538], ["In", 0.9839, 0.265, 0.0084], ["In", 0.2902, 0.9852, 0.0006], ["In", 0.9884, 0.748, 0.9989], ["In", 0.2411, 0.5253, 0.992], ["In", 0.4939, 0.3179, 0.989], ["In", 0.7654, 0.9747, 0.0056], ["In", 0.5133, 0.7445, 0.9927], ["In", 0.757, 0.5043, 0.0093], ["O", 0.4355, 0.3672, 0.876], ["Zr", 0.7512, 0.7167, 0.9338], ["Tm", 0.641, 0.3913, 0.6345], ["O", 0.7757, 0.5944, 0.7917], ["Zr", 0.7686, 0.1388, 0.6083], ["Tm", 0.739, 0.5833, 0.722], ["Tm", 0.0664, 0.8281, 0.636], ["O", 0.6626, 0.1515, 0.7545], ["O", 0.0718, 0.8026, 0.8042], ["O", 0.0526, 0.3889, 0.527], ["Tm", 0.1278, 0.3987, 0.7915], ["O", 0.7973, 0.229, 0.5522], ["O", 0.9479, 0.4616, 0.8029], ["O", 0.1301, 0.7206, 0.5792], ["O", 0.6577, 0.6318, 0.9809], ["Zr", 0.0162, 0.5508, 0.9143], ["O", 0.2323, 0.0983, 0.6923], ["O", 0.5888, 0.802, 0.5935], ["O", 0.7505, 0.7055, 0.6618], ["O", 0.2805, 0.8134, 0.8662], ["Tm", 0.7417, 0.8383, 0.5565], ["O", 0.6194, 0.2965, 0.9418], ["Tm", 0.2364, 0.0087, 0.5524], ["O", 0.7432, 0.0771, 0.6763], ["Zr", 0.4226, 0.4243, 0.8111], ["Zr", 0.8656, 0.6267, 0.6196], ["O", 0.6115, 0.5067, 0.6821], ["Tm", 0.8386, 0.1044, 0.7485], ["O", 0.446, 0.6937, 0.6857], ["O", 0.3464, 0.889, 0.7096], ["O", 0.0165, 0.66, 0.649], ["O", 0.349, 0.6601, 0.921], ["O", 0.2864, 0.595, 0.5345], ["O", 0.5567, 0.9502, 0.7605], ["Zr", 0.2939, 0.1787, 0.7493], ["O", 0.9976, 0.018, 0.7716], ["O", 0.693, 0.5414, 0.5995], ["O", 0.8074, 0.9158, 0.7388], ["O", 0.5686, 0.1335, 0.8727], ["O", 0.7733, 0.3719, 0.7295], ["O", 0.0694, 0.934, 0.5334], ["O", 0.9725, 0.9344, 0.6814], ["Tm", 0.0726, 0.0483, 0.9174], ["O", 0.697, 0.9897, 0.8255], ["Tm", 0.6532, 0.973, 0.8918], ["O", 0.0689, 0.6362, 0.5009], ["O", 0.7292, 0.9713, 0.6031], ["O", 0.3392, 0.1642, 0.598], ["Zr", 0.2313, 0.7953, 0.9314], ["O", 0.9012, 0.8065, 0.6021], ["O", 0.5422, 0.4782, 0.5298], ["Tm", 0.113, 0.5357, 0.5599], ["O", 0.2516, 0.7905, 0.6436], ["O", 0.8152, 0.429, 0.5052], ["Zr", 0.4988, 0.8071, 0.7305], ["O", 0.8072, 0.3113, 0.6343], ["O", 0.4714, 0.5747, 0.8543], ["Zr", 0.598, 0.2942, 0.875], ["Zr", 0.9558, 0.8517, 0.8638], ["Tm", 0.541, 0.0918, 0.8055], ["O", 0.8379, 0.3541, 0.9858], ["O", 0.3434, 0.7213, 0.7647], ["O", 0.9646, 0.1687, 0.9519], ["O", 0.5274, 0.2805, 0.8077], ["O", 0.778, 0.2358, 0.8842], ["Zr", 0.0352, 0.5951, 0.7072], ["O", 0.1656, 0.0992, 0.8639], ["O", 0.6113, 0.9445, 0.5284], ["O", 0.3791, 0.4294, 0.9614], ["Tm", 0.2186, 0.6939, 0.8117], ["O", 0.2892, 0.8317, 0.5256], ["O", 0.3504, 0.3332, 0.5234], ["Tm", 0.4746, 0.7581, 0.8779], ["O", 0.425, 0.6194, 0.5989], ["O", 0.051, 0.2999, 0.8428], ["Zr", 0.2787, 0.7147, 0.7023], ["Zr", 0.3374, 0.4984, 0.8996], ["O", 0.1352, 0.6755, 0.9663], ["Zr", 0.1846, 0.4027, 0.6602], ["Tm", 0.3146, 0.9988, 0.8606], ["Zr", 0.5347, 0.9689, 0.5848], ["O", 0.5827, 0.2558, 0.6743], ["O", 0.5836, 0.1456, 0.5916], ["O", 0.3086, 0.3143, 0.6834], ["Tm", 0.9507, 0.3135, 0.5781], ["O", 0.5906, 0.8054, 0.9308], ["O", 0.059, 0.4176, 0.7127], ["Zr", 0.7898, 0.2223, 0.9444], ["O", 0.1763, 0.4845, 0.9268], ["Tm", 0.0526, 0.1091, 0.6593], ["Zr", 0.646, 0.5753, 0.8313], ["Zr", 0.3038, 0.7419, 0.5802], ["Zr", 0.9018, 0.3474, 0.689], ["O", 0.0594, 0.2987, 0.6392], ["Zr", 0.7138, 0.5405, 0.5341], ["O", 0.159, 0.9894, 0.6197], ["O", 0.8795, 0.5251, 0.6807], ["O", 0.904, 0.6295, 0.9519], ["O", 0.6501, 0.6458, 0.4896], ["O", 0.598, 0.8898, 0.6833], ["Zr", 0.0444, 0.1392, 0.8183], ["O", 0.357, 0.8336, 0.9757], ["O", 0.4818, 0.9371, 0.8671], ["O", 0.2075, 0.5636, 0.687], ["O", 0.1138, 0.7719, 0.7137], ["O", 0.9165, 0.6896, 0.7393], ["O", 0.9248, 0.4254, 0.8979], ["O", 0.9439, 0.1902, 0.7055], ["O", 0.3478, 0.0819, 0.8], ["Zr", 0.9837, 0.8637, 0.7475], ["O", 0.6404, 0.7289, 0.7463], ["O", 0.9543, 0.4933, 0.5939], ["O", 0.1634, 0.1262, 0.5062], ["Tm", 0.6022, 0.3232, 0.7413], ["O", 0.9348, 0.1269, 0.6078], ["O", 0.3726, 0.9078, 0.5959], ["Zr", 0.7075, 0.8495, 0.7912], ["O", 0.0104, 0.6584, 0.8643], ["O", 0.4547, 0.1693, 0.7269], ["O", 0.9643, 0.0176, 0.8638], ["O", 0.4639, 0.0498, 0.6542], ["O", 0.5524, 0.4866, 0.7776], ["O", 0.3092, 0.3479, 0.7732], ["O", 0.8488, 0.8503, 0.5009], ["O", 0.8434, 0.8354, 0.9802], ["O", 0.7029, 0.4078, 0.8433], ["Zr", 0.8768, 0.3452, 0.8425], ["O", 0.7214, 0.0654, 0.9505], ["Zr", 0.5873, 0.059, 0.7035], ["Tm", 0.9886, 0.7782, 0.5349], ["O", 0.7201, 0.6112, 0.8873], ["Zr", 0.4223, 0.2225, 0.6498], ["O", 0.4184, 0.0559, 0.5335], ["O", 0.6096, 0.7533, 0.8316], ["O", 0.0669, 0.8596, 0.9154], ["O", 0.1344, 0.215, 0.7709], ["O", 0.237, 0.4544, 0.602], ["Zr", 0.3879, 0.4791, 0.5638], ["Tm", 0.7834, 0.8917, 0.6657], ["O", 0.1046, 0.5877, 0.7735], ["O", 0.8653, 0.8014, 0.8096], ["O", 0.2433, 0.9854, 0.9343], ["O", 0.8825, 0.2018, 0.8049], ["Tm", 0.5742, 0.6663, 0.6386], ["O", 0.8259, 0.6619, 0.552], ["O", 0.4743, 0.3507, 0.603], ["Zr", 0.307, 0.9682, 0.6561], ["Zr", 0.9436, 0.6327, 0.8021], ["Zr", 0.4647, 0.2167, 0.5497], ["O", 0.5814, 0.1945, 0.5012], ["O", 0.8052, 0.8474, 0.8934], ["O", 0.2599, 0.5061, 0.8372]]}, "structure_after_r2scan": {"lattice_angstrom": [[11.81, 0.0, 0.0], [0.0, 11.81, 0.0], [0.0, 0.0, 31.388]], "sites_fractional": [["In", 0.0316, 0.0149, 0.4777], ["In", 0.2132, 0.2773, 0.4889], ["In", 0.9882, 0.4803, 0.4717], ["In", 0.2327, 0.723, 0.4776], ["In", 0.5201, 0.0227, 0.4773], ["In", 0.7473, 0.2517, 0.4855], ["In", 0.529, 0.5257, 0.464], ["In", 0.763, 0.7558, 0.4515], ["P", 0.1263, 0.3742, 0.4238], ["P", 0.3699, 0.1338, 0.4302], ["P", 0.1318, 0.8721, 0.4264], ["P", 0.3732, 0.6287, 0.4259], ["P", 0.6335, 0.3698, 0.4249], ["P", 0.8789, 0.1284, 0.4342], ["P", 0.6202, 0.8886, 0.4217], ["P", 0.8875, 0.6148, 0.4174], ["In", 0.9974, 0.2463, 0.3787], ["In", 0.2586, 0.0049, 0.3803], ["In", 0.008, 0.7561, 0.3763], ["In", 0.2515, 0.4999, 0.3768], ["In", 0.4955, 0.2461, 0.38], ["In", 0.7567, 0.0086, 0.3781], ["In", 0.4997, 0.755, 0.3764], ["In", 0.7481, 0.4959, 0.3756], ["P", 0.125, 0.125, 0.3292], ["P", 0.375, 0.375, 0.3292], ["P", 0.125, 0.625, 0.3292], ["P", 0.375, 0.875, 0.3292], ["P", 0.625, 0.125, 0.3292], ["P", 0.875, 0.375, 0.3292], ["P", 0.625, 0.625, 0.3292], ["P", 0.875, 0.875, 0.3292], ["In", 0.0, 0.0, 0.2822], ["In", 0.25, 0.25, 0.2822], ["In", 0.0, 0.5, 0.2822], ["In", 0.25, 0.75, 0.2822], ["In", 0.5, 0.0, 0.2822], ["In", 0.75, 0.25, 0.2822], ["In", 0.5, 0.5, 0.2822], ["In", 0.75, 0.75, 0.2822], ["P", 0.125, 0.375, 0.2352], ["P", 0.375, 0.125, 0.2352], ["P", 0.125, 0.875, 0.2352], ["P", 0.375, 0.625, 0.2352], ["P", 0.625, 0.375, 0.2352], ["P", 0.875, 0.125, 0.2352], ["P", 0.625, 0.875, 0.2352], ["P", 0.875, 0.625, 0.2352], ["In", 0.0, 0.25, 0.1881], ["In", 0.25, 0.0, 0.1881], ["In", 0.0, 0.75, 0.1881], ["In", 0.25, 0.5, 0.1881], ["In", 0.5, 0.25, 0.1881], ["In", 0.75, 0.0, 0.1881], ["In", 0.5, 0.75, 0.1881], ["In", 0.75, 0.5, 0.1881], ["P", 0.125, 0.125, 0.1411], ["P", 0.375, 0.375, 0.1411], ["P", 0.125, 0.625, 0.1411], ["P", 0.375, 0.875, 0.1411], ["P", 0.625, 0.125, 0.1411], ["P", 0.875, 0.375, 0.1411], ["P", 0.625, 0.625, 0.1411], ["P", 0.875, 0.875, 0.1411], ["In", 0.0037, 0.9968, 0.094], ["In", 0.2529, 0.248, 0.0907], ["In", 0.0043, 0.4968, 0.0953], ["In", 0.2474, 0.7521, 0.0906], ["In", 0.4972, 0.0064, 0.0925], ["In", 0.7449, 0.25, 0.0943], ["In", 0.4914, 0.5066, 0.0939], ["In", 0.748, 0.7505, 0.0942], ["P", 0.1261, 0.3795, 0.0417], ["P", 0.3875, 0.1394, 0.0362], ["P", 0.1201, 0.8787, 0.0403], ["P", 0.3716, 0.6249, 0.0422], ["P", 0.6146, 0.3777, 0.0488], ["P", 0.867, 0.1162, 0.0492], ["P", 0.6133, 0.8697, 0.0473], ["P", 0.8816, 0.6242, 0.0509], ["In", 0.9772, 0.2612, 0.0063], ["In", 0.2855, 0.9779, 0.9992], ["In", 0.9813, 0.7441, 0.9943], ["In", 0.2363, 0.517, 0.9911], ["In", 0.4896, 0.3085, 0.9881], ["In", 0.7598, 0.9696, 0.0032], ["In", 0.5098, 0.7414, 0.993], ["In", 0.7525, 0.4994, 0.0075], ["O", 0.4243, 0.3487, 0.8752], ["Zr", 0.7396, 0.7114, 0.9315], ["Tm", 0.6429, 0.3888, 0.6355], ["O", 0.7521, 0.6142, 0.7904], ["Zr", 0.7693, 0.1311, 0.6052], ["Tm", 0.7378, 0.5742, 0.7174], ["Tm", 0.0692, 0.8123, 0.6366], ["O", 0.6596, 0.1318, 0.7529], ["O", 0.0683, 0.7919, 0.803], ["O", 0.0766, 0.3726, 0.5249], ["Tm", 0.1186, 0.3834, 0.7869], ["O", 0.7998, 0.2226, 0.5499], ["O", 0.9179, 0.4519, 0.7965], ["O", 0.1363, 0.7134, 0.5782], ["O", 0.6493, 0.6234, 0.9778], ["Zr", 0.0104, 0.5396, 0.9126], ["O", 0.2251, 0.0772, 0.6948], ["O", 0.5968, 0.7827, 0.5882], ["O", 0.7593, 0.6969, 0.6582], ["O", 0.2693, 0.8001, 0.8664], ["Tm", 0.7395, 0.8297, 0.5502], ["O", 0.6097, 0.2835, 0.9392], ["Tm", 0.2376, 0.0042, 0.5535], ["O", 0.7425, 0.0655, 0.6742], ["Zr", 0.4061, 0.404, 0.8105], ["Zr", 0.8677, 0.6143, 0.6156], ["O", 0.6082, 0.5193, 0.676], ["Tm", 0.8338, 0.0854, 0.7448], ["O", 0.4368, 0.6793, 0.695], ["O", 0.3441, 0.8706, 0.7145], ["O", 0.0208, 0.6409, 0.6464], ["O", 0.3451, 0.6473, 0.9195], ["O", 0.2977, 0.5897, 0.5361], ["O", 0.5556, 0.9286, 0.7521], ["Zr", 0.2903, 0.1576, 0.7489], ["O", 0.9904, 0.0031, 0.771], ["O", 0.7199, 0.5163, 0.5955], ["O", 0.8037, 0.8967, 0.7348], ["O", 0.5671, 0.1162, 0.8685], ["O", 0.7576, 0.3665, 0.7235], ["O", 0.0738, 0.9249, 0.532], ["O", 0.973, 0.9268, 0.6803], ["Tm", 0.0667, 0.0396, 0.9167], ["O", 0.6827, 0.9518, 0.8213], ["Tm", 0.6495, 0.9608, 0.8894], ["O", 0.0778, 0.6263, 0.4998], ["O", 0.7411, 0.9626, 0.5971], ["O", 0.3344, 0.1625, 0.5956], ["Zr", 0.2278, 0.7842, 0.9311], ["O", 0.9072, 0.7951, 0.6007], ["O", 0.5492, 0.4795, 0.5299], ["Tm", 0.1253, 0.5276, 0.5594], ["O", 0.2544, 0.7753, 0.6451], ["O", 0.8304, 0.4214, 0.502], ["Zr", 0.4747, 0.7736, 0.7477], ["O", 0.8077, 0.2988, 0.6327], ["O", 0.4513, 0.5549, 0.8507], ["Zr", 0.5882, 0.2779, 0.8722], ["Zr", 0.9538, 0.8429, 0.8614], ["Tm", 0.535, 0.0673, 0.801], ["O", 0.8324, 0.3501, 0.9822], ["O", 0.3207, 0.6965, 0.7684], ["O", 0.9585, 0.1658, 0.9491], ["O", 0.5182, 0.2633, 0.8073], ["O", 0.7687, 0.2301, 0.8813], ["Zr", 0.0287, 0.5798, 0.7054], ["O", 0.1581, 0.0867, 0.8618], ["O", 0.6021, 0.9385, 0.5296], ["O", 0.3732, 0.4189, 0.9602], ["Tm", 0.2022, 0.6721, 0.8171], ["O", 0.2946, 0.8273, 0.5262], ["O", 0.3556, 0.3333, 0.5255], ["Tm", 0.4805, 0.7369, 0.8773], ["O", 0.4303, 0.6181, 0.6031], ["O", 0.0376, 0.2915, 0.8385], ["Zr", 0.2707, 0.6978, 0.7038], ["Zr", 0.3298, 0.4824, 0.8992], ["O", 0.1267, 0.6649, 0.9633], ["Zr", 0.1838, 0.39, 0.6596], ["Tm", 0.3094, 0.9824, 0.8609], ["Zr", 0.5443, 0.9503, 0.5905], ["O", 0.5755, 0.2506, 0.6744], ["O", 0.582, 0.1326, 0.5929], ["O", 0.3032, 0.2948, 0.6822], ["Tm", 0.9557, 0.3032, 0.5761], ["O", 0.5885, 0.8105, 0.9321], ["O", 0.0531, 0.4026, 0.7134], ["Zr", 0.7835, 0.2163, 0.9421], ["O", 0.1684, 0.4718, 0.9261], ["Tm", 0.0515, 0.0968, 0.6586], ["Zr", 0.6218, 0.558, 0.825], ["Zr", 0.3103, 0.7351, 0.5805], ["Zr", 0.8962, 0.334, 0.6879], ["O", 0.0571, 0.2899, 0.6383], ["Zr", 0.7249, 0.5305, 0.5317], ["O", 0.1623, 0.9755, 0.6208], ["O", 0.8789, 0.5102, 0.677], ["O", 0.8901, 0.6206, 0.9463], ["O", 0.6588, 0.643, 0.4881], ["O", 0.5977, 0.8889, 0.6624], ["Zr", 0.0359, 0.1263, 0.8165], ["O", 0.3527, 0.8257, 0.9744], ["O", 0.4773, 0.916, 0.8652], ["O", 0.2027, 0.5465, 0.6888], ["O", 0.1041, 0.7582, 0.7113], ["O", 0.9093, 0.674, 0.7375], ["O", 0.9149, 0.4213, 0.8927], ["O", 0.9409, 0.1787, 0.7045], ["O", 0.343, 0.0591, 0.7993], ["Zr", 0.9803, 0.8494, 0.7466], ["O", 0.6335, 0.7251, 0.7306], ["O", 0.9636, 0.4838, 0.5882], ["O", 0.1541, 0.1233, 0.5091], ["Tm", 0.5927, 0.3003, 0.7415], ["O", 0.9367, 0.1187, 0.606], ["O", 0.3786, 0.8975, 0.5989], ["Zr", 0.7059, 0.8193, 0.783], ["O", 0.0118, 0.6431, 0.861], ["O", 0.4542, 0.1503, 0.7303], ["O", 0.9555, 0.0083, 0.8633], ["O", 0.4508, 0.0461, 0.6556], ["O", 0.5345, 0.4698, 0.7752], ["O", 0.2985, 0.3316, 0.7705], ["O", 0.857, 0.8459, 0.4968], ["O", 0.8321, 0.8278, 0.9765], ["O", 0.6888, 0.404, 0.8413], ["Zr", 0.8667, 0.3328, 0.8388], ["O", 0.7199, 0.0581, 0.9474], ["Zr", 0.5837, 0.0378, 0.6995], ["Tm", 0.9934, 0.7687, 0.534], ["O", 0.6546, 0.6388, 0.8812], ["Zr", 0.4206, 0.2162, 0.6466], ["O", 0.4087, 0.0534, 0.5309], ["O", 0.5522, 0.7349, 0.8088], ["O", 0.0601, 0.8499, 0.9146], ["O", 0.1296, 0.1967, 0.7701], ["O", 0.2438, 0.4458, 0.6034], ["Zr", 0.4009, 0.4773, 0.5668], ["Tm", 0.7916, 0.8824, 0.6589], ["O", 0.091, 0.5727, 0.7738], ["O", 0.8651, 0.7927, 0.8067], ["O", 0.2385, 0.9761, 0.9327], ["O", 0.8727, 0.1889, 0.8015], ["Tm", 0.5709, 0.6898, 0.6479], ["O", 0.8322, 0.6563, 0.548], ["O", 0.482, 0.3427, 0.6019], ["Zr", 0.3058, 0.9498, 0.6599], ["Zr", 0.9328, 0.6205, 0.8004], ["Zr", 0.4649, 0.2062, 0.5482], ["O", 0.5839, 0.1867, 0.5009], ["O", 0.8013, 0.8316, 0.8893], ["O", 0.2446, 0.4818, 0.8367]]}, "definitions": "The barrier for holes is the channel's valence edge less the insulator's, and that for electrons is the insulator's conduction edge less the channel's. By our own rule, the glass's valence edge passes over one filled level for every 20 anions, which in oxides usually puts it 0.2 to 0.7 eV under the highest, and with nitrogen can put it further. Its conduction edge passes over up to as many empty levels that are spread over fewer than ten atoms.", "run_times": ["r²SCAN and HSE06 on the channel's crystal in our DFT code (8 atoms): 28 s on 16 vCPUs (AMD EPYC).", "melt, quench and vibrations of the glass with PET-MAD, 6 runs (98 atoms): 2,028 to 2,115 s each on 4 vCPUs (AMD EPYC).", "r²SCAN relaxation of the glass in our DFT code, 6 runs (98 atoms): 185 to 569 s each on 16 vCPUs (AMD EPYC, Intel Xeon).", "levels of the glass in our DFT code, once with HSE06 and twice with dielectric-dependent PBE0, 6 runs (98 atoms): 231 to 616 s each on 16 vCPUs (AMD EPYC, Intel Xeon).", "melt and quench of the insulator on the channel with PET-MAD, 10 runs (240 atoms): 1,136 to 1,668 s each on 16 vCPUs (AMD EPYC).", "r²SCAN relaxation of the stack in our DFT code, 10 runs (240 atoms): 244 to 1,246 s each on 16 vCPUs (AMD EPYC, Intel Xeon)."]}